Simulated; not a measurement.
{"formula": "Mg2Ni2RhZn5", "space_group": "P4/mbm", "property": "Bader charges", "method": {"name": "r²SCAN, with Bader's analysis of the density", "program": "our DFT code", "known_error": "In our tests on over 100 crystals, our DFT code's and VASP's mean charges of an element differed by 0.01 e in the median, and by about 0.3 e at most, in perchlorates, where our DFT code's match a calculation with all the electrons."}, "notes": ["Sites are numbered by element in the order of the structure's list, and are given only where an element's atoms differ by 0.05 e or more.", "A Bader charge is not an oxidation state: in a salt it's usually smaller, and in an alloy it also counts how the atoms share the space.", "Our own script averages the atoms' charges, and gives any maximum of the density on a bond between two like atoms of a non-metal or metalloid to those atoms.", "Electrons between the atoms, as in an electride, count as an atom's unless the density has a maximum there."], "structure": {"cell": {"a": 8.613, "c": 3.797}, "sites": [["Mg", "4g", 0.1769, 0.6769, 0], ["Ni", "4g", 0.3826, 0.8826, 0], ["Rh", "2a", 0, 0, 0], ["Zn", "2c", 0, 0.5, 0.5], ["Zn", "8j", 0.0684, 0.2024, 0.5]], "relaxed_in": "r²SCAN", "starting_structure": "a calculated one from the Alexandria database"}, "values": {"mean_charges_e": {"Mg": 1.58, "Ni": -0.89, "Rh": -0.78, "Zn": -0.12}, "charges_of_unlike_sites_e": {"Zn1": -0.21, "Zn2": -0.1}, "mean_basin_volumes_Å3": {"Mg": 5.9, "Ni": 16.2, "Rh": 20.4, "Zn": 15.3}}, "ground_state": {"method": "r²SCAN", "program": "our DFT code", "energy_above_hull_meV_per_atom": 65, "magnetic_order": "none"}, "run_times": {"this_property": ["Our DFT code, r²SCAN single point with Bader charges (20 atoms, 288 k-points): 2.2 min on 4 vCPUs (Intel Xeon)."]}}